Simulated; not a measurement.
{"formula": "Rb2Sc2NpTe6", "space_group": "C2/m", "property": "refractive index and optical absorption", "method": {"name": "r²SCAN+rVV10 by independent particles, moved to HSE06's gap, without excitons, local fields, phonons or spin–orbit coupling", "program": "dft", "known_error": "We have no test on magnets, and in our tests on 54 other crystals with direct gaps over 1.2 eV, it missed the refractive index measured below the gap by 3% on average."}, "notes": ["In a magnet one shift for all transitions is crude, and those within an ion's own shell, which colour many such crystals, are missing. With Np, spin–orbit coupling could lower the edge by anything from almost nothing to about 1.2 eV, and no value from this spectrum is corrected for that. If p, d or f levels of Np and Te form a band edge, spin–orbit coupling mixes them, which can brighten a weak or forbidden transition, though not one that parity forbids, and can shrink the spread between polarisations. r²SCAN+rVV10 misplaces the f levels of Np, so the transitions from or to them are unreliable.", "Spin–orbit coupling, which is left out, splits a partly filled f shell, and may change the gap and this spectrum markedly.", "The onsets share the error of HSE06's gap. We have no test on such magnets, and in our tests on four magnetic dioxides of actinides HSE06 missed the measured gap by 0.3 eV on average.", "The remaining notes are on the crystal's structure and ground state.", "A partly filled 5f shell has several states in r²SCAN, and a calculation can end in one that is up to 0.1 eV per atom above the lowest, with another gap and another ranking of the magnetic orders.", "The ground state's moments on neptunium are the spins alone, without the orbital moments that spin–orbit coupling brings. The real moments on neptunium, and their order, may be quite different, or they may vanish.", "With moments on an open 5f shell, the gap in r²SCAN+rVV10 was typically one to two thirds of HSE06's in our tests, both without spin–orbit coupling, which may narrow them.", "With spin–orbit coupling a gap in r²SCAN+rVV10 is usually too narrow, so it needn't be nearer the real one than the gap without.", "r²SCAN+rVV10 can choose the wrong magnetic order, or give one to a crystal that really has none."], "caution": "Some of these results are doubtful; see the notes after them.", "values": {"refractive_index_at_long_wavelengths": 2.69, "electronic_permittivity": 7.21, "refractive_index_at_589_nm": 3.02, "refractive_index_at_589_nm_by_polarisation": {"nearly perpendicular to the ab plane": 2.68, "at 29° from b": 3.05, "at 29° from a": 3.33}, "birefringence_at_long_wavelengths": 0.405, "birefringence_at_589_nm": 0.65, "abbe_number": null, "onset_of_direct_absorption_at_1_per_μm_eV": 1.6, "onset_above_band_gap_eV": 0.19, "onset_of_direct_absorption_at_10_per_μm_eV": 1.72, "direct_absorption_at_589_nm_per_μm": 10, "efficiency_of_an_ideal_solar_cell_0.5_μm_thick_by_direct_absorption_percent": 26.1}, "structure": {"cell": {"a": 7.387, "b": 12.852, "c": 8.954, "beta": 105.66}, "sites": [["Rb", "4g", 0, 0.1633, 0], ["Sc", "4h", 0, 0.3323, 0.5], ["Np", "2c", 0, 0, 0.5], ["Te", "4i", 0.2828, 0, 0.3062], ["Te", "8j", 0.2364, 0.1703, 0.6944]], "relaxed_in": "r²SCAN+rVV10", "starting_structure": "a calculated one from the Alexandria database"}, "ground_state": {"method": "r²SCAN+rVV10", "program": "dft", "energy_above_hull_meV_per_atom": 31, "magnetic_order": "antiferromagnetic"}, "notes_on_the_results": {"notes": ["Every transition is moved up by 0.48 eV, which makes the least direct gap 1.56 eV, as in HSE06. The band gap in HSE06 is 1.40 eV, and without phonons nothing is absorbed between the two.", "The transition across r²SCAN+rVV10's least direct gap is forbidden or nearly so: its Kane energy 2|p|²/m is under 0.01 eV. The first transition at that point whose mean Kane energy is 1 eV or more lies 1.15 eV higher.", "Some polarisation reaches 1 per μm at 1.58 eV, and at 1.90 eV all of them do, a spread of 0.32 eV. The first polarisation lies at 12° from a and the last perpendicular to the ab plane, 89° apart.", "Up to 9 eV, the mean ε₂, smoothed by 0.1 eV, has peaks of 9.2 at 2.8 eV, 7.7 at 4.6 eV and 6.4 at 7.1 eV.", "Light of 589 nm lies above the direct gap, so the index there is the real part of a complex one, which we haven't tested and which can change fast with the wavelength. The mean index rises by 0.4853 from 656 to 486 nm, for an Abbe number of 4.2, which doesn't count, since the crystal absorbs at or near those wavelengths.", "Sunlight (AM1.5G) offers 32.8 mA/cm² above the band gap of 1.40 eV, of which a film 500 nm thick on a mirror, with no reflection at its front, absorbs 25.8 by direct transitions. With only the radiative loss of a perfect absorber with that gap, a film's efficiency would be 26.1%.", "The remaining notes are on the crystal's structure and ground state.", "The ground state's band edges weren't searched for again with spin–orbit coupling, so its gap with that may be too wide."]}, "run_times": {"this_property": ["HSE06 single point with band energies, 2 runs (22 atoms, 12 k-points, bands at 8 k-points, spin-polarised): 14 to 51 min each on 32 vCPUs (AMD EPYC).", "PBEsol+U single point, with its SCF unconverged (22 atoms, 4 k-points, spin-polarised): 2.4 min on 4 vCPUs (AMD EPYC).", "PBEsol+U single point, 2 runs (22 atoms, 4 k-points, spin-polarised): 22 s to 7.5 min each on 4 vCPUs (AMD EPYC).", "PBEsol+U search for the lowest filling of the orbitals (22 atoms, 4 k-points, spin-polarised, light settings): 3.2 min on 4 vCPUs (AMD EPYC).", "r²SCAN+rVV10 single point with independent-particle optics, 2 runs (22 atoms, 64 k-points, spin-polarised): 6.8 min (1 k-point for the optics, 82 empty bands) and 69 min (182 empty bands, k·p interpolation between the k-points) on 32 vCPUs.", "Together these used 76 vCPU-hours."]}}